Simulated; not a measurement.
{"formula": "Y2NiIr3P4", "space_group": "P-4m2", "property": "electric field gradients and quadrupole couplings", "method": {"name": "r²SCAN", "program": "our DFT code", "known_error": "These runs use's own PAW data, which differ from the ground state's."}, "notes": ["The gradients are for atoms at rest. Vzz is the tensor's principal value of largest size. A coupling is the size of eQVzz/h, for the isotope's tabulated quadrupole moment Q (Stone, IAEA, INDC(NDS)-0833, 2021). A site's number counts its element's sites in the structure's order.", "Spin–orbit coupling is left out, which can move the gradients at and beside Ir. In our tests it moved some heavy elements' by next to nothing, and Bi's in Bi₂Se₃ by over half."], "caution": "Some of these results are doubtful; see the notes after them.", "values": {"sites": {"Y": {"Vzz_1e21_V_per_m2": 1.06, "asymmetry": 0.65}, "Ni": {"Vzz_1e21_V_per_m2": 1.45, "asymmetry": 0.0, "isotope": "61Ni", "quadrupole_coupling_size_MHz": 5.7, "highest_NQR_line_MHz": 2.85}, "Ir1": {"Vzz_1e21_V_per_m2": -21.1, "asymmetry": 0.0, "Vzz_axis": "along c", "isotope": "191Ir", "quadrupole_coupling_size_MHz": 416, "highest_NQR_line_MHz": 208}, "Ir2": {"Vzz_1e21_V_per_m2": -4.93, "asymmetry": 0.36, "Vzz_axis": "along c (towards a neighbouring P)", "isotope": "191Ir", "quadrupole_coupling_size_MHz": 97.4, "highest_NQR_line_MHz": 49.7}, "P1": {"Vzz_1e21_V_per_m2": -1.83, "asymmetry": 0.0}, "P2": {"Vzz_1e21_V_per_m2": -1.57, "asymmetry": 0.0}, "P3": {"Vzz_1e21_V_per_m2": 0.87, "asymmetry": 0.41}}}, "structure": {"cell": {"a": 4.116, "c": 9.345}, "sites": [["Y", "2g", 0, 0.5, 0.2539], ["Ni", "1a", 0, 0, 0], ["Ir", "1b", 0.5, 0.5, 0], ["Ir", "2g", 0, 0.5, 0.6154], ["P", "1c", 0.5, 0.5, 0.5], ["P", "1d", 0, 0, 0.5], ["P", "2g", 0, 0.5, 0.8674]], "relaxed_in": "r²SCAN", "starting_structure": "a calculated one from the Alexandria database"}, "ground_state": {"method": "r²SCAN", "program": "our DFT code", "energy_above_hull_meV_per_atom": 86, "magnetic_order": "none"}, "notes_on_the_results": {"notes": ["By Löwdin's projections in our DFT code, Ir1's d orbitals hold 8.12 electrons, and dxy + dx²−y² − (dxz + dyz)/2 − dz² is −0.16, with z along the axis of Vzz; Ir2's d orbitals hold 8.05 electrons, and dxy + dx²−y² − (dxz + dyz)/2 − dz² is −0.11, with z along the axis of Vzz. These counts move charge from anions to cations, so they compare only between sites with like neighbours, and to about 0.03 electron. A positive imbalance makes Vzz more positive, but uneven p orbitals, which aren't counted, often outweigh it.", "The gradient at Ir1 and Ir2 is less sure than the known error says.", "The gradient at Ni is less sure than the known error says. In our repeats of gradients over 0.3 × 10²¹ V/m² that passed our other checks, our DFT code's and VASP's sizes differed by over a quarter at 17 of 48 sites of Ni, against 4% of the sites of most other elements.", "At Y, Ni, P1, P2 and P3, a coarser mesh of k-points may change the gradient by up to a quarter, or by 0.04 × 10²¹ V/m² where it is small."]}, "run_times": {"this_property": ["Our DFT code, r²SCAN single point with electric field gradients (10 atoms, 2,352 k-points): 2.7 min on 4 vCPUs (Intel Xeon).", "Our DFT code, r²SCAN single point with electric field gradients on a coarser k-mesh as a check (10 atoms, 1,210 k-points): 3.7 min on 4 vCPUs (Intel Xeon).", "Our DFT code, r²SCAN single point (10 atoms, 576 k-points): 31 s on 4 vCPUs (AMD EPYC).", "Together these used 28 vCPU-minutes."]}}